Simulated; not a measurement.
{"property": "binding energies and charge levels of a defect pair", "host": "zinc-blende InP", "formula": "InP", "space_group": "F-43m", "defect": "Be on a site of In next to N on a site of P", "symbol": "Be_In–N_P", "method": "The defects' values and the gaps are calculated by DFT, and not measured. The main ones are the hybrid HSE06's, with r²SCAN's beside them where those were obtained. The program is the DFT code, a plane-wave PAW code, at 420 eV, with one mean-value k-point in each supercell. In every functional the cell is held at r²SCAN's lattice, and the host's sites and the distances between them are r²SCAN's. At each charge r²SCAN relaxed many starts in the small cell (sites, bonds made or broken, spins and random moves), and the best of those in the main cell. HSE06 then relaxed the best few at the charges that might be stable, with further starts where a carrier might settle on one atom. In the main cell the lowest states' energies add r²SCAN's change from that k-point to a 2×2×2 mesh. Charged cells have Kumagai and Oba's correction (Phys. Rev. B 89, 195205), by our own code, with the static permittivity. Band edges are the perfect crystal's in the same functional, a hybrid's from a coarse mesh plus r²SCAN's change to a fine one, and they aren't shifted to the measured gap. As a check of the size, r²SCAN's lowest structures were relaxed again in the large cell. There is no spin–orbit coupling, dispersion term or vibrational energy. Each run's spin is collinear and fixed. Open shells with no net spin were tried only on dangling bonds in a covalent crystal, or where some moments had turned over by themselves. Holes on separate anions were mostly tried only with parallel spins, so their net spin is undecided.", "known_error": "Against 60 measured levels of pairs, most of them in Si and none a deep one in an oxide, this method's HSE06 missed by 0.09 eV on average and by at most 0.42, so close levels or spins may be in the wrong order, and 14 of the 60 came out metastable or at or beyond a band's edge. Against 18 measured binding energies HSE06 missed by 0.21 eV on average and by at most 0.74, nearly always binding too strongly. Other functionals' values weren't checked against measurements. Levels in wide-gap oxides and nitrides are probably less sure, since they move with the share of exact exchange. The large cell moved about 95% of r²SCAN's levels and bindings by 0.09 eV or less, though it tends to move a layered host's further. Searching 61 defects again, with three times the random moves, found a lower state in HSE06 for 5 of them, by 0.2 to 0.5 eV, and at 7 of 183 stable charges.", "definitions": "The two parts are nearest neighbours of their kinds of site, and an interstitial lies beside its partner or on an atom beside it. A binding energy is the separate parts' energy less the pair's, so it's positive where they attract. At a fixed charge the parts share it in the cheapest way that their counted states allow, which may leave a hole (h⁺) or an electron (e⁻) to the crystal. At a given Fermi level each has its own stable charge, and electrons come and go at that level. A neutral defect is the lowest of its neutral state and its charged ones with their carriers given to the crystal, at the band's edge or self-trapped. Each charge has the lowest sites, shape and spin that were found for it, so a level may join states on unlike sites. Levels are thermodynamic. Stable charges, structures and unlabelled values are HSE06's. A level at or just beyond an edge is of a localised state, and may lie inside the real gap, above all where HSE06's is too narrow. Another functional's values are for the same charges, from its own valence band, and may lie outside its own gap. They're left out where no such state was obtained in it, or its lowest isn't counted. A state isn't counted if a carrier has over 30% of its weight spread on the far half of the atoms, so shallow, hydrogen-like levels are missing, and such a donor or acceptor shows as charged across the gap. Nor is one in which the host breaks down at an extreme charge, by joining its anions with more holes than the parts bring or by further atoms leaving their sites, though most that have a milder charge's shape do count, as do most pairs with v_O at +2. Such states weren't searched in full. A state's energy is its cell's less the perfect cell's, with its electrons exchanged at the valence band's top and no reservoir for its atoms. Its nearest atoms are in Å from its middle. An atom's moment is the spin in its share of the cell, which can be a neighbour's dangling bond's. A small v is a vacancy.", "notes_with_values_in_HSE06_unless_they_name_another_method": [], "band_gap_eV": {"HSE06": 1.35, "r2SCAN": 1.03}, "binding_energies": {"at_fixed_charge": [{"reaction": "Be_In(-1) + N_P(0) + 3 h⁺ → Be_In–N_P(+2)", "binding_eV": {"HSE06": 0.4}}, {"reaction": "Be_In(-1) + N_P(0) → Be_In–N_P(-1)", "binding_eV": {"HSE06": -0.14, "r2SCAN": -0.13, "r2SCAN_in_the_large_cell": -0.11}}], "by_fermi_level_in_HSE06": [{"fermi_level": "the valence band's top", "reaction": "Be_In(-1) + N_P(0) → Be_In–N_P(+2) + 3 e⁻", "binding_eV": {"HSE06": 0.4}}, {"fermi_level": "mid-gap", "reaction": "Be_In(-1) + N_P(0) → Be_In–N_P(-1)", "binding_eV": {"HSE06": -0.14}}, {"fermi_level": "the conduction band's bottom", "reaction": "Be_In(-1) + N_P(0) → Be_In–N_P(-1)", "binding_eV": {"HSE06": -0.14}}], "between_neutral_defects_in_HSE06": {"binding_eV": {"HSE06": -0.14}, "with_their_carriers_in_the_crystal": ["Be_In–N_P(-1)", "Be_In(-1)"]}, "further_apart_in_r2SCAN": {"charge": -1, "about": "Some pairings beyond nearest neighbours, on the nearest pair's kinds of site, each relaxed once at its spin, with no search. A negative energy means that it's bound more strongly.", "pairings": [{"sites_apart_Å": 4.9, "energy_above_the_nearest_pair_eV": {"r2SCAN": -0.13}}]}}, "stable_charges_in_HSE06": [2, -1], "charge_transition_levels": [{"transition": "(+2/-1)", "above_valence_band_eV": {"HSE06": 0.18, "r2SCAN": -0.17, "r2SCAN_in_the_large_cell": -0.18}, "below_conduction_band_in_HSE06_eV": 1.17}], "levels_of_metastable_charges_between": [{"transition": "(+2/+1)", "above_valence_band_eV": {"HSE06": 0.74}, "below_conduction_band_in_HSE06_eV": 0.61}], "parts_alone": {"Be_In": {"stable_charges_in_HSE06": [-1], "charge_transition_levels": []}, "N_P": {"stable_charges_in_HSE06": [0], "charge_transition_levels": []}}, "states": [{"method": "HSE06, with r²SCAN's change to the finer mesh in its energy", "charge": 3, "stable_for_fermi_levels_eV": null, "net_spin_μB": 0, "structure": "One Be lies 0.91 Å from a 4-fold site of In, with 1 N at 1.51 Å and 1 P at 1.98 Å. One N lies 0.87 Å from a 4-fold site of In, with 1 Be at 1.51 Å and 2 P at 1.77 Å. A 4-fold site of P is empty, 3.13 Å from the Be and 3.11 Å from the N. Those two atoms are 1.51 Å apart.", "energy_eV": {"HSE06": 5884.025}, "of_which_Kumagai_Oba_correction_eV": 0.559}, {"method": "HSE06, with r²SCAN's change to the finer mesh in its energy", "charge": 2, "stable_for_fermi_levels_eV": [0.0, 0.18], "net_spin_μB": 1, "structure": "One Be lies 0.55 Å from a 4-fold site of In, with 1 N at 1.54 Å and 2 P at 2.15 Å. One N lies between the sites, with 1 Be at 1.54 Å and 1 P at 1.61 Å. A 4-fold site of P is empty, 3.00 Å from the Be and 2.78 Å from the N. Those two atoms are 1.54 Å apart. Its largest moments, in μB, are 0.59 on N.", "energy_eV": {"HSE06": 5883.861}, "of_which_Kumagai_Oba_correction_eV": 0.183, "nearest_atoms": ["Be 1.16 -0.41 0.41", "N -0.30 -0.76 0.76", "P -0.97 -1.80 1.80", "P 2.11 -1.65 -1.07", "P 2.11 1.07 1.65", "In -2.64 2.94 0.64", "In -2.64 -0.64 -2.94", "In 0.98 2.97 -2.97", "In -2.42 -3.34 0.31", "In -2.42 -0.31 3.34"], "next_state_found": {"method": "HSE06", "higher_by_eV": {"HSE06": 0.35}, "net_spin_μB": 1, "structure": "One N lies between the sites, with 1 Be at 1.63 Å, 1 P at 1.66 Å and 1 In at 2.16 Å. One Be lies 0.90 Å from a 4-fold site of In, with 1 N at 1.63 Å and 3 P at 2.17 to 2.37 Å. A 4-fold site of P is empty, 4.31 Å from the N and 3.45 Å from the Be. Those two atoms are 1.63 Å apart. Of the host's other atoms, these have drawn apart: In–P from 2.56 to 3.53 Å. Its largest moments, in μB, are 0.48 on N and 0.16 on P."}}, {"method": "HSE06, with r²SCAN's change to the finer mesh in its energy", "charge": 1, "stable_for_fermi_levels_eV": null, "net_spin_μB": 0, "structure": "One Be lies 0.32 Å from a 4-fold site of In, with 1 N at 1.59 Å and 3 P at 2.17 to 2.58 Å. One N lies between the sites, with 1 Be at 1.59 Å, 1 P at 1.70 Å and 1 In at 2.26 Å. A 4-fold site of P is empty, 2.69 Å from the Be and 2.14 Å from the N. Those two atoms are 1.59 Å apart.", "energy_eV": {"HSE06": 5884.605}, "of_which_Kumagai_Oba_correction_eV": 0.01}, {"method": "HSE06, with r²SCAN's change to the finer mesh in its energy", "charge": 0, "stable_for_fermi_levels_eV": null, "net_spin_μB": 1, "structure": "One Be lies 0.64 Å from a 4-fold site of In, with 3 P at 2.16 Å. One N lies 0.61 Å from a 4-fold site of P, with 3 In at 2.22 Å. Those two atoms are 3.81 Å apart. Its largest moments, in μB, are 0.90 on N.", "energy_eV": {"HSE06": 5884.446}, "of_which_Kumagai_Oba_correction_eV": 0}, {"method": "HSE06, with r²SCAN's change to the finer mesh in its energy", "charge": -1, "stable_for_fermi_levels_eV": [0.18, 1.35], "net_spin_μB": 0, "structure": "One N lies on a 4-fold site of P, with 1 Be at 1.75 Å and 3 In at 2.26 Å. One Be lies 0.56 Å from a 4-fold site of In, with 1 N at 1.75 Å and 3 P at 2.41 Å. Those two atoms are 1.75 Å apart.", "energy_eV": {"HSE06": 5884.398}, "of_which_Kumagai_Oba_correction_eV": 0.16, "nearest_atoms": ["N -0.51 -0.50 0.50", "Be 0.51 0.50 -0.50", "In -1.86 -1.86 -0.69", "In -1.86 0.69 1.86", "In 0.69 -1.86 1.86", "P 2.05 2.05 0.51", "P 2.05 -0.51 -2.05", "P -0.51 2.05 -2.05"], "next_state_found": {"method": "HSE06", "higher_by_eV": {"HSE06": 0.35}, "net_spin_μB": 0, "structure": "One Be lies 0.44 Å from a 4-fold site of In, with 3 P at 2.18 Å. One N lies on a 4-fold site of P, with 3 In at 2.13 Å. Those two atoms are 3.23 Å apart."}}], "search": {"charges_tried": [-3, -2, -1, 0, 1, 2, 3, 4, 5], "r2SCAN_relaxations_in_the_small_cell": 522, "r2SCAN_relaxations_in_the_main_cell": 58, "HSE06_relaxations": 19}, "host_crystal": {"lattice": "relaxed in r²SCAN", "primitive_cell_Å": ["2.9536 -2.9536 0.0000", "-2.9536 0.0000 -2.9536", "2.9536 2.9536 0.0000"], "atoms_Å": ["In 0.0000 0.0000 0.0000", "P 1.4768 -1.4768 -1.4768"], "static_permittivity_in_r2SCAN_xx_yy_zz": [12.7, 12.7, 12.7], "supercells": {"small": {"atoms": 64, "nearest_image_Å": 11.8}, "main": {"atoms": 216, "nearest_image_Å": 17.7, "matrix": [[-3, -6, -3], [-3, 0, 3], [-3, 0, -3]], "k_point": [0.23, -0.23, -0.25]}, "large": {"atoms": 512, "nearest_image_Å": 23.6}}}, "run_times": ["search of many r²SCAN relaxations, four at a time, in the small cell, 12 runs (64 atoms): 910 to 3,042 s each on 16 vCPUs (AMD EPYC, Intel Xeon).", "r²SCAN relaxation, in the main cell, 60 runs: 4 to 20 s each on one H100.", "HSE06 band edges, in the primitive cell (2 atoms): 10 s on 32 vCPUs (AMD EPYC).", "r²SCAN band edges, in the primitive cell, 2 runs (2 atoms): 5 to 24 s each on 32 vCPUs (AMD EPYC).", "HSE06 relaxation, in the main cell, 20 runs: 12 to 77 s each on one H100.", "r²SCAN single point, in the main cell on 2×2×2 k-points, 23 runs: 8 to 16 s each on one H100.", "r²SCAN single point, in the main cell, 9 runs: 4 to 7 s each on one H100.", "r²SCAN relaxation, in the large cell, 4 runs: 12 to 38 s each on one H100."]}